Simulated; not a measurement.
{"material": "amorphous Si₃₁Ge₁₂Te₅₇", "family": "selector and phase-change alloys", "design": {"base": "Te", "second": "Ge", "second_percent": 12, "third": "Si", "third_percent": 31, "fourth": null, "fourth_percent": 0}, "nominal_atomic_percent": {"Ge": 12.0, "Si": 31.0, "Te": 57.0}, "method": "One cell of this glass, which learned potentials quenched from the melt and DFT then relaxed. One cell's values scatter about the glass's. The melts were cooled under a load, which was chosen to bring six trial glasses near their measured densities. So fast a quench leaves more disorder than a real glass has, and the composition may really crystallise or unmix. VASP then calculated the cells in r²SCAN+rVV10 at one k-point, without spin. A cell counts as relaxed if no force is over 0.15 eV/Å. A learned potential proposes how the ions follow a strain or a field, and directions in which it slides are pinned. That can leave one cell's modulus a fifth too high. The moduli are Voigt's averages, an upper bound. Neighbours are counted within 0.4 Å of the sum of their covalent radii but not across four-membered rings, and their means are over the atoms. The mean bond length averages each kind of bond's median. The formation energy is from the elements' crystals and molecules, whose runs had their own cutoff and k-meshes, with no correction. The electrons' responses are plain r²SCAN's. The spectrum is of independent electrons on a finer mesh, with the empty bands raised by HSE06's shift. Tauc's line is fitted where α is 100,000 to 400,000 per cm. The index is at 1550 nm, from that spectrum alone. The index leaves out the defects' absorption, below the Tauc gap or under 0.25 eV in r²SCAN. A nearly gapless cell's index can be a fifth from the others'.", "check_against_measurements": {"summary": "Against measurements on chalcogenide films and glasses, this method's mean error, and its root-mean-square error in a change, were: density 3% low and 4% (32 cases, and 1 with no value); Young's modulus 14% low and 20% (32 cases); index 7% high and 11% (18 cases); dielectric constant κ 4% high and 24% (8 cases, and 2 with no value); Tauc gap 22% low and 29% (27 cases). Over amorphous materials of all sorts, they were 1% high and 2% for 50 bond lengths, and 1% high and 13% for 53 coordination numbers. Between like materials the Tauc gap did no better than predicting no change. There were too few cases to judge dielectric constant κ. No formation energy or thermal conductivity was compared.", "properties": {"density": {"bar": "met", "least_change_taken_as_resolved": "10%"}, "Young's modulus": {"bar": "missed, with an error in a change of 20%, against a bar of 13% and 44% for predicting no change", "least_change_taken_as_resolved": "22%"}, "refractive index": {"bar": "missed, with an error in a change of 11%, against a bar of 3.5% and 22% for predicting no change", "least_change_taken_as_resolved": "13%"}, "mean bond length": {"bar": "missed, with an error in a change of 2.7% among films, against a bar of 2% and 22% for predicting no change", "least_change_taken_as_resolved": "4%"}, "mean coordination number": {"bar": "missed, with an error in a change of 13% (15% among films), against a bar of 10% and 69% for predicting no change", "least_change_taken_as_resolved": "17%"}}, "failed": {"Tauc gap, between like materials": "an error in a change of 29%, against a bar of 9% and 24% for predicting no change"}}, "atoms_in_the_cell": {"Ge": 12, "Si": 31, "Te": 57}, "density_g_per_cm3": 4.465, "youngs_modulus_gpa": 19.818, "mean_coordination": 2.8, "mean_bond_length_angstrom": 2.546, "formation_energy_ev_per_atom": 0.047, "bulk_modulus_gpa": 15.111, "shear_modulus_gpa": 7.733, "failures": [], "structure_from_the_learned_potential": {"cubic_cell_side_angstrom": 14.806, "positions_angstrom": {"Ge": [[2.957, 0.376, 10.674], [0.717, 11.739, 2.671], [12.964, 5.0, 3.446], [12.492, 12.343, 8.928], [14.296, 11.815, 11.551], [4.059, 12.556, 2.849], [3.985, 4.989, 13.543], [12.724, 9.165, 13.76], [1.027, 14.447, 7.762], [9.717, 9.496, 2.591], [12.074, 4.699, 13.604], [8.024, 12.644, 8.201]], "Si": [[2.428, 5.256, 2.763], [8.881, 4.164, 9.345], [6.078, 7.477, 9.156], [0.081, 3.377, 0.523], [0.866, 3.547, 11.656], [12.947, 11.461, 5.534], [1.627, 7.288, 6.035], [6.437, 6.242, 11.136], [9.737, 6.504, 0.844], [9.299, 13.641, 3.122], [7.321, 4.208, 7.5], [1.686, 10.717, 14.388], [6.385, 6.3, 7.13], [6.058, 0.748, 8.116], [3.951, 9.207, 11.803], [7.535, 0.998, 9.919], [6.32, 2.281, 11.452], [14.085, 6.045, 10.39], [1.644, 13.94, 5.41], [10.202, 11.624, 8.309], [9.519, 11.04, 0.652], [11.021, 2.973, 0.034], [12.73, 13.792, 5.273], [0.084, 10.847, 6.783], [4.468, 6.088, 5.814], [6.475, 12.754, 2.251], [2.991, 12.465, 13.609], [7.504, 9.116, 8.28], [10.871, 4.788, 6.14], [8.376, 4.976, 11.602], [7.628, 3.284, 13.073]], "Te": [[8.711, 3.623, 5.492], [3.759, 0.066, 4.477], [3.755, 8.446, 9.402], [12.811, 8.072, 10.818], [6.256, 4.168, 0.159], [10.889, 13.096, 1.287], [1.641, 5.879, 11.373], [14.651, 8.402, 7.42], [5.986, 11.06, 7.96], [11.736, 7.932, 1.361], [7.395, 14.405, 6.408], [14.192, 4.962, 8.168], [9.397, 1.53, 13.596], [1.319, 2.979, 2.677], [1.892, 2.581, 13.731], [14.577, 14.617, 3.796], [10.567, 0.188, 4.814], [1.422, 2.224, 9.601], [10.106, 6.438, 12.965], [14.152, 11.643, 14.59], [10.784, 10.364, 6.172], [7.385, 0.331, 2.457], [5.005, 4.233, 10.462], [0.605, 6.759, 3.773], [7.141, 11.74, 0.028], [14.214, 5.74, 14.754], [7.901, 13.478, 10.709], [12.345, 13.588, 11.232], [11.468, 6.788, 4.788], [13.413, 10.239, 3.421], [10.009, 4.214, 1.979], [1.539, 9.06, 12.513], [2.601, 6.446, 0.586], [10.63, 5.748, 8.511], [4.751, 0.699, 12.548], [10.414, 10.411, 13.201], [7.995, 11.617, 3.982], [1.279, 13.84, 12.278], [7.985, 7.942, 6.064], [2.65, 9.906, 1.706], [1.043, 11.968, 8.839], [3.406, 14.036, 0.735], [2.005, 11.412, 5.174], [9.396, 9.705, 9.801], [7.812, 7.725, 1.737], [12.728, 3.228, 5.488], [13.026, 3.763, 11.347], [13.026, 14.696, 7.628], [4.084, 14.021, 8.615], [3.781, 8.486, 5.477], [4.781, 4.879, 3.635], [2.477, 5.188, 7.133], [9.822, 1.849, 9.353], [5.251, 2.789, 6.949], [5.542, 7.586, 13.104], [13.054, 1.564, 0.504], [4.743, 11.605, 11.974]]}}, "structure_relaxed_by_dft": {"cubic_cell_side_angstrom": 14.968, "positions_angstrom": {"Ge": [[3.02, 0.393, 10.85], [0.843, 11.875, 2.524], [13.259, 4.981, 3.796], [12.622, 12.444, 9.129], [14.187, 11.947, 11.381], [4.284, 12.581, 2.869], [3.98, 4.784, 13.777], [12.664, 9.064, 13.808], [1.215, 14.644, 7.734], [9.342, 9.87, 1.951], [12.1, 4.758, 13.808], [8.242, 12.777, 8.352]], "Si": [[2.479, 5.288, 2.847], [8.963, 4.201, 9.555], [6.19, 7.562, 9.208], [14.816, 3.512, 0.762], [0.795, 3.581, 11.91], [13.207, 11.622, 5.526], [1.744, 7.404, 6.137], [6.46, 6.319, 11.212], [9.744, 6.721, 0.892], [9.643, 13.785, 3.047], [7.473, 4.215, 7.676], [1.526, 10.647, 14.319], [6.496, 6.274, 7.247], [6.213, 0.724, 8.262], [3.98, 9.234, 11.796], [7.585, 0.985, 10.137], [6.364, 2.338, 11.622], [14.272, 6.255, 10.717], [1.838, 13.982, 5.389], [10.406, 11.711, 8.349], [9.512, 11.501, 0.198], [10.981, 3.149, 0.179], [13.056, 13.946, 5.35], [0.232, 11.017, 6.713], [4.546, 6.07, 5.964], [6.661, 12.989, 2.281], [2.916, 12.428, 13.686], [7.619, 9.188, 8.291], [11.104, 4.769, 6.428], [8.398, 5.078, 11.762], [7.652, 3.402, 13.241]], "Te": [[8.949, 3.622, 5.733], [3.996, 14.832, 4.378], [3.872, 8.516, 9.395], [12.977, 8.362, 10.971], [6.288, 4.213, 0.212], [11.103, 13.234, 1.085], [1.549, 5.975, 11.915], [14.926, 8.603, 7.467], [6.231, 11.205, 7.835], [11.537, 8.365, 1.709], [7.719, 14.609, 6.612], [14.396, 5.261, 8.469], [9.473, 1.697, 13.778], [1.242, 3.069, 2.84], [1.598, 2.597, 14.113], [14.903, 14.776, 3.854], [10.903, 0.165, 4.712], [1.402, 2.249, 9.841], [10.189, 6.559, 13.173], [14.069, 11.444, 14.323], [11.028, 10.536, 6.175], [7.702, 0.344, 2.576], [5.096, 4.281, 10.513], [0.689, 6.857, 3.878], [7.097, 12.149, 14.868], [14.009, 5.891, 0.222], [7.985, 13.598, 10.874], [12.329, 13.834, 11.373], [11.697, 6.768, 5.082], [13.6, 10.495, 3.345], [9.952, 4.476, 2.064], [1.5, 9.269, 12.214], [2.732, 6.35, 0.63], [10.812, 5.702, 8.808], [4.684, 0.907, 12.81], [10.376, 10.411, 13.12], [8.321, 11.665, 3.871], [1.322, 13.877, 12.28], [8.084, 7.893, 6.136], [2.265, 9.711, 1.5], [1.265, 12.144, 8.717], [3.445, 13.941, 0.67], [2.089, 11.415, 4.968], [9.584, 9.737, 9.742], [7.638, 7.891, 1.578], [12.977, 3.197, 5.815], [13.144, 3.947, 11.504], [13.246, 14.742, 7.743], [4.206, 14.203, 8.774], [3.968, 8.495, 5.531], [4.785, 4.778, 3.801], [2.504, 5.288, 7.296], [9.883, 1.874, 9.627], [5.47, 2.758, 7.028], [5.398, 7.55, 13.17], [12.939, 1.75, 0.904], [4.762, 11.611, 12.101]]}}, "run_times": ["melt and quench on a learned NEP in LAMMPS, and an anneal on PET-MAD-S 1.6, 6 runs (100 atoms): 828 to 1,246 s each on 4 vCPUs (AMD EPYC).", "r²SCAN+rVV10 relaxation in VASP, 6 runs (100 atoms): 403 to 1,587 s each on 16 vCPUs (AMD EPYC, Intel Xeon).", "r²SCAN response to a field in VASP, with no result: 119 s on 16 vCPUs (AMD EPYC).", "r²SCAN+rVV10 elastic constants in VASP, 6 runs (100 atoms): 1,113 to 1,846 s each on 16 vCPUs (AMD EPYC).", "HSE06 levels in VASP, 4 runs (100 atoms): 196 to 239 s each on 16 vCPUs (AMD EPYC).", "r²SCAN optical spectrum in VASP, 4 runs (100 atoms): 483 to 744 s each on 16 vCPUs (AMD EPYC, Intel Xeon).", "r²SCAN response to a field in VASP, 3 runs (100 atoms): 2,399 to 2,707 s each on 16 vCPUs (AMD EPYC, Intel Xeon).", "r²SCAN+rVV10 force constants in VASP, 3 runs (100 atoms): 497 to 1,032 s each on 16 vCPUs (AMD EPYC)."]}